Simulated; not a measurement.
{"formula": "Y2Pt9Zn", "space_group": "P4/mmm", "property": "orbital make-up of the electronic states", "method": {"name": "r²SCAN, with Löwdin's projections of the states", "program": "our DFT code", "known_error": "In our tests on 61 crystals, our DFT code and VASP agreed within 0.05 eV on a centre and 1 point on a share nine times in ten, but another choice of orbitals often changes a share by 10 to 60% of itself, and typically moves a centre by 0.1 eV, or by 0.3 for an early metal's d and 0.7 for a metal's p."}, "notes": ["Our DFT code projects the states on free atoms' orbitals, made orthogonal by Löwdin's method, and our own script averages over energy, so counts and shares are approximate.", "A shell's centre is the mean energy of the middle 80% of its filled states, over all its element's atoms, and its marks are the means around their 10% and 90% points. Its count includes its share of the bonds, so a formally empty shell has one too.", "In our tests against measurement (in arXiv:1505.05245 and arXiv:2007.11150), r²SCAN put the d states of Zn and Cd 1.6 to 3.2 eV too high.", "Energies are from the Fermi level, and states are counted down to −12 eV, or −17 for Y 4d and Zn 3d. A shell may have gaps between its marks, so its centre is a mean and needn't be a level. Weight in a distant band can pull a mark far out, and the centre too.", "Densities of states are of both spins, and are converged to about 5%, except beside narrow peaks and in dips. Those at the Fermi level are averaged over about 0.1 eV, so beside a steep edge they take in its tail.", "The rest of the states lies in shells that aren't named, such as most elements' outer s, or in no orbital, as between the atoms. Most metals' empty p shells aren't projected on, so their neighbours' counts and shares take in part of that weight.", "The d shell of Y is wide enough to take in part of the neighbours' states, so its weight in the filled states and at the Fermi level can be too high.", "These states are calculated without spin–orbit coupling, which would split Pt 5d."], "structure": {"cell": {"a": 4.054, "c": 11.972}, "sites": [["Y", "2g", 0, 0, 0.3268], ["Pt", "1c", 0.5, 0.5, 0], ["Pt", "2e", 0, 0.5, 0.5], ["Pt", "2h", 0.5, 0.5, 0.3268], ["Pt", "4i", 0, 0.5, 0.1527], ["Zn", "1a", 0, 0, 0]], "relaxed_in": "r²SCAN", "starting_structure": "a calculated one from the Alexandria database"}, "values": {"filled_shells": {"Y 4d": {"electrons_per_atom": 2.2, "centre_eV": -3.38, "lower_mark_eV": -5.7, "upper_mark_eV": -0.7}, "Pt 5d": {"electrons_per_atom": 9.0, "centre_eV": -3.13, "lower_mark_eV": -5.3, "upper_mark_eV": -1.0}, "Zn 3d": {"electrons_per_atom": 10.0, "centre_eV": -7.06, "lower_mark_eV": -7.3, "upper_mark_eV": -5.8}}, "states_at_the_fermi_level_per_eV_per_atom": 0.72, "mean_states_per_eV_per_atom_in_ranges_from_the_fermi_level": {"−1.5 to 0 eV": 0.86, "−0.3 to 0 eV": 0.79, "0 to 0.3 eV": 0.63, "0 to 1.5 eV": 0.23}, "shares_at_the_fermi_level_percent": {"Pt 5d": 81, "Y 4d": 6, "the rest": 13}, "states_at_the_fermi_level_per_eV_per_atom_of_its_element": {"Y 4d": 0.25, "Pt 5d": 0.79, "Zn 3d": 0.01}}, "ground_state": {"method": "r²SCAN", "program": "our DFT code", "energy_above_hull_meV_per_atom": 9, "magnetic_order": "none"}, "notes_on_the_results": {"notes": ["Within 1.5 eV of the Fermi level the density of states, per eV and atom and averaged over about 0.1 eV, is highest (1.27) at the lower end of that range. Within 1.5 eV of the Fermi level it is lowest (0.047) at +0.95 eV."]}, "run_times": {"this_property": ["Our DFT code, r²SCAN single point with density of states (12 atoms, 243 k-points, 1,536-point k-mesh for the density of states): 23 s on 16 vCPUs (AMD EPYC)."]}}